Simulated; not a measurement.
{"formula": "NbGa2Al", "space_group": "I-4m2", "property": "Bader charges", "method": {"name": "r²SCAN, with Bader's analysis of the density", "program": "our DFT code", "known_error": "In our tests on over 100 crystals, our DFT code's and VASP's mean charges of an element differed by 0.01 e in the median, and by about 0.3 e at most, in perchlorates, where our DFT code's match a calculation with all the electrons."}, "notes": ["Sites are numbered by element in the order of the structure's list, and are given only where an element's atoms differ by 0.05 e or more.", "A Bader charge is not an oxidation state: in a salt it's usually smaller, and in an alloy it also counts how the atoms share the space.", "Our own script averages the atoms' charges, and gives any maximum of the density on a bond between two like atoms of a non-metal or metalloid to those atoms.", "Electrons between the atoms, as in an electride, count as an atom's unless the density has a maximum there."], "values": {"mean_charges_e": {"Nb": 0.4, "Ga": -0.63, "Al": 0.87}, "charges_of_unlike_sites_e": {"Ga1": -0.44, "Ga2": -0.82}, "mean_basin_volumes_Å3": {"Nb": 16.9, "Ga": 17.3, "Al": 11.1}}, "structure": {"cell": {"a": 3.796, "c": 8.698}, "sites": [["Nb", "2a", 0, 0, 0], ["Ga", "2b", 0, 0, 0.5], ["Ga", "2c", 0, 0.5, 0.25], ["Al", "2d", 0, 0.5, 0.75]], "relaxed_in": "r²SCAN", "starting_structure": "a calculated one from the Alexandria database"}, "ground_state": {"method": "r²SCAN", "program": "our DFT code", "energy_above_hull_meV_per_atom": 0, "magnetic_order": "none"}, "run_times": {"this_property": ["Our DFT code, r²SCAN single point with Bader charges (4 atoms, 3,888 k-points): 28 s on 4 vCPUs (AMD EPYC)."]}}